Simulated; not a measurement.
{"formula": "Tl2FePd3S6", "space_group": "P-3m1", "property": "effective masses", "method": {"name": "r²SCAN without spin–orbit coupling or phonons, as the bare bands' conductivity masses, averaged over each edge's carriers at 300 K", "program": "The DFT code and BoltzTraP2 26.3.1", "known_error": "We have no test on magnets or on bands as narrow as its holes', whose masses depend strongly on the functional, and whose real carriers often hop as small polarons."}, "notes": ["A carrier's mass is the harmonic mean over directions.", "The distance to the next band is the least at one k-point, among the states within 0.1 eV of the edge.", "The masses are averaged over magnetic domains.", "Spin–orbit coupling on its heavy atoms can change the masses markedly.", "The moments are held in their order, which a real crystal may have lost at 300 K. Another order, even of nearly the same energy, can halve or double a heavy mass.", "The remaining notes are on the crystal's structure and ground state.", "r²SCAN's large moments can open a gap in a chalcogenide or pnictide of Fe, Co or Ni that is really a metal, as FeSe is, though a real gap may also be over twice as wide.", "r²SCAN can choose the wrong magnetic order, or give one to a crystal that really has none."], "caution": "The crystal's structure or ground state is in some doubt; see the notes after the results.", "structure": {"cell": {"a": 6.896, "c": 6.176}, "sites": [["Tl", "2d", "1/3", "2/3", 0.3868], ["Fe", "1a", 0, 0, 0], ["Pd", "3e", 0.5, 0, 0], ["S", "6i", 0.1643, 0.8357, 0.7999]], "relaxed_in": "r²SCAN", "starting_structure": "a calculated one, made by putting other elements into a structure from the Materials Project or the Crystallography Open Database and relaxing it with the learned potential PET-OMat"}, "values": {"electron_mass_mₑ": 1.4, "electron_masses_by_direction_mₑ": {"in the ab plane": 1.4, "along c": 1.3}, "electron_density_of_states_mass_mₑ": 2.3, "effective_density_of_conduction_states_at_300_K_per_cm3": 8.9e+19, "distance_to_the_next_conduction_band_of_its_spin_eV": 0.03, "hole_mass_mₑ": 4.5, "hole_masses_by_direction_mₑ": {"in the ab plane": 4.1, "along c": 5.4}, "hole_density_of_states_mass_mₑ": 6.3, "effective_density_of_valence_states_at_300_K_per_cm3": 3.9e+20, "distance_to_the_next_valence_band_of_its_spin_eV": 0.01}, "ground_state": {"method": "r²SCAN", "program": "dft", "energy_above_hull_meV_per_atom": 32, "magnetic_order": "antiferromagnetic"}, "notes_on_the_results": {"notes": ["The magnetic cell is twice as large as the crystal's primitive cell. That folds the bands, so the next band can be the same one, brought from another wavevector.", "The remaining notes are on the crystal's structure and ground state.", "In its magnetic order, a distortion strains the crystal by up to 0.6%, which is averaged out in the structure that is given."]}, "run_times": {"this_property": ["r²SCAN single point with band energies, 6 runs (24 atoms, 96 k-points, spin-polarised): from 77 s (bands at 32 k-points) to 5.6 min (bands at 320 k-points) on 16 vCPUs (Intel Xeon), summing to 22 min.", "BoltzTraP2, band interpolation and Boltzmann transport (24 atoms, 18 bands, 751 irreducible k-points): 18 s on 4 vCPUs (AMD EPYC).", "Together these used 5.9 vCPU-hours."]}}